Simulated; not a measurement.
{"formula": "SrP7", "space_group": "P2_1/c", "property": "refractive index and optical absorption", "method": {"name": "r²SCAN by independent particles, moved to HSE06's gap, without excitons, local fields, phonons or spin–orbit coupling", "program": "dft", "known_error": "In our tests on 54 crystals with direct gaps over 1.2 eV, it missed the refractive index measured below the gap by 3% on average, while Abbe numbers were about a quarter too high, and absorption near the edge was often only half the measured."}, "notes": ["The onsets share the error of HSE06's gap. In our tests on 150 semiconductors to which it gave 1 to 4 eV, HSE06 missed the measured gap by 0.3 eV on average, and was up to about 1 eV too narrow in ionic ones.", "Coordinates of k are in the reciprocal axes of the conventional cell.", "The remaining notes are on the crystal's structure and ground state.", "The gap in r²SCAN is typically 20 to 30% too narrow, by our tests."], "caution": "Some of these results are doubtful; see the notes after them.", "structure": {"cell": {"a": 10.847, "b": 5.758, "c": 13.675, "beta": 124.22}, "sites": [["Sr", "4e", 0.2475, 0.1066, 0.2868], ["P", "4e", 0.0003, 0.537, 0.9199], ["P", "4e", 0.0432, 0.2033, 0.8699], ["P", "4e", 0.2125, 0.0526, 0.0433], ["P", "4e", 0.2157, 0.7053, 0.975], ["P", "4e", 0.3708, 0.5936, 0.277], ["P", "4e", 0.4119, 0.5638, 0.1378], ["P", "4e", 0.4167, 0.2163, 0.0708]], "relaxed_in": "r²SCAN", "starting_structure": "a guess, made by putting other elements into another crystal's structure, and relaxing or resizing it with learned potentials"}, "values": {"refractive_index_at_long_wavelengths": 3.04, "electronic_permittivity": 9.26, "refractive_index_at_589_nm": 3.7, "refractive_index_at_589_nm_by_polarisation": {"at 15° from c": 3.2, "along b": 3.81, "at 49° from a": 4.05}, "birefringence_at_long_wavelengths": 0.394, "birefringence_at_589_nm": 0.853, "abbe_number": null, "onset_of_direct_absorption_at_1_per_μm_eV": 2.05, "onset_above_band_gap_eV": 0.35, "onset_of_direct_absorption_at_10_per_μm_eV": 2.47, "direct_absorption_at_589_nm_per_μm": 2.1, "efficiency_of_an_ideal_solar_cell_0.5_μm_thick_by_direct_absorption_percent": 17.8}, "ground_state": {"method": "r²SCAN", "program": "dft", "energy_above_hull_meV_per_atom": 0, "magnetic_order": "none"}, "notes_on_the_results": {"notes": ["Every transition is moved up by 0.45 eV, which makes the least direct gap 1.96 eV, as in HSE06. The band gap in HSE06 is 1.70 eV, and without phonons nothing is absorbed between the two.", "The transition across r²SCAN's least direct gap, at a point near k = (0.47, 0.32, 0.04), is weak: its Kane energy 2|p|²/m is 0.16 eV, as a mean over polarisations. The first transition at that point whose mean Kane energy is 1 eV or more lies 0.76 eV higher.", "Some polarisation reaches 1 per μm at 1.99 eV, and at 2.18 eV all of them do, a spread of 0.19 eV. The first polarisation lies at 21° from a and the last at 11° from c, 66° apart.", "Up to 9 eV, the mean ε₂, smoothed, has a peak of 12 at 5.2 eV.", "Light of 589 nm lies above the direct gap, so the index there is the real part of a complex one, which we haven't tested and which can change fast with the wavelength. The mean index rises by 0.4352 from 656 to 486 nm, for an Abbe number of 6.2, which doesn't count, since the crystal absorbs at or near those wavelengths.", "Sunlight (AM1.5G) offers 22.5 mA/cm² above the band gap of 1.70 eV, of which a film 500 nm thick on a mirror, with no reflection at its front, absorbs 14.0 by direct transitions. With only the radiative loss of a perfect absorber with that gap, a film's efficiency would be 17.8%."]}, "run_times": {"this_property": ["HSE06 single point with band energies (32 atoms, 18 k-points, bands at 10 k-points): 46 s on 32 vCPUs (AMD EPYC).", "r²SCAN single point with independent-particle optics, 2 runs (32 atoms, 30 k-points): 24 s (1 k-point for the optics, 73 empty bands) and 6.0 min (152 empty bands) on 16 vCPUs (AMD EPYC).", "Together these used 2.1 vCPU-hours."]}}